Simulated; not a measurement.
{"formula": "Er2V2O7", "space_group": "Fd-3m", "property": "effective masses", "method": {"name": "r²SCAN+U without spin–orbit coupling or phonons, as the bare bands' conductivity masses, averaged over each edge's carriers at 300 K", "program": "Our DFT code and BoltzTraP2 26.3.1"}, "notes": ["The distance to the next band is the least at one k-point, among the states within 0.1 eV of the edge.", "A density-of-states mass is that of one band with both spins which would hold as many carriers.", "Real 4f levels, which are left out, can lie within the gap, and then take the place of a band edge.", "The moments are held in their order, which a real crystal may have lost at 300 K. Another order, even of nearly the same energy, can halve or double a heavy mass.", "These masses can depend strongly on the U, and with the same U two codes differed by a quarter in one of our tests. Real carriers in such a crystal may hop as small polarons, which are left out.", "The remaining notes are on the crystal's structure and ground state.", "Er is calculated as trivalent, with its 4f electrons held in the core, so their moment and levels are left out. Its PAW file is pslibrary's, regenerated with an added f projector that was set by agreement with VASP.", "r²SCAN+U can choose the wrong magnetic order, or give one to a crystal that really has none.", "A U can give moments to a compound with one d electron that really has none, as it does the metal SrVO₃, and VO₂, whose ions really pair."], "caution": "Some of these results are doubtful; see the notes after them.", "structure": {"origin_choice": 2, "cell": {"a": 9.935}, "sites": [["Er", "16c", 0, 0, 0], ["V", "16d", 0.5, 0.5, 0.5], ["O", "8a", 0.125, 0.125, 0.125], ["O", "48f", 0.4184, 0.125, 0.125]], "relaxed_in": "r²SCAN+U (U = 1 eV on V)", "starting_structure": "a calculated one from the Materials Project"}, "values": {"electron_mass_mₑ": 0.6, "electron_density_of_states_mass_mₑ": 0.57, "effective_density_of_conduction_states_at_300_K_per_cm3": 1.1e+19, "conduction_bottom_at": "Γ", "distance_to_the_next_conduction_band_of_its_spin_eV": 0.0, "distance_to_the_conduction_bottom_of_the_other_spin_eV": 1.0, "hole_mass_mₑ": 7.2, "hole_density_of_states_mass_mₑ": 16, "effective_density_of_valence_states_at_300_K_per_cm3": 1.5e+21, "valence_top_at": "W", "distance_to_the_next_valence_band_of_its_spin_eV": 0.0, "distance_to_the_valence_top_of_the_other_spin_eV": 1.25}, "ground_state": {"method": "r²SCAN+U", "program": "our DFT code", "energy_above_hull_meV_per_atom": 37, "magnetic_order_without_4f_moments": "ferromagnetic"}, "notes_on_the_results": {"notes": ["Two bands of one spin meet at the conduction bottom.", "Two bands of one spin meet at the valence top.", "The gap of these bands, 0.53 eV, is well under HSE06's, 2.07, but HSE06 can overstate the gaps of such compounds, so either may be the nearer.", "The real crystal may be a metal, without these band edges.", "The remaining notes are on the crystal's structure and ground state.", "Learned potentials relaxed some other structures of this formula and put them higher, and DFT didn't calculate them, so one may still be lower."], "on_the_method": {"known_error": "We have no test on magnets or on bands as narrow as its holes', whose masses depend strongly on the functional and the U, and whose real carriers often hop as small polarons."}}, "run_times": {"this_property": ["Our DFT code, r²SCAN+U single point with band energies, 6 runs (22 atoms, 6×6×6 k-mesh, spin-polarised): from 11 s (bands at 16 k-points) to 44 s (bands at 320 k-points) on 16 vCPUs (AMD EPYC), summing to 2.6 min.", "Our DFT code, r²SCAN+U single point with band energies (22 atoms, 6×6×6 k-mesh, bands at 1 k-point, spin-polarised): 26 s on 4 vCPUs (AMD EPYC).", "BoltzTraP2, band interpolation and Boltzmann transport (22 atoms, 6 bands, 176 irreducible k-points): 9 s on 4 vCPUs (Intel Xeon).", "Together these used 44 vCPU-minutes."]}}